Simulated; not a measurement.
{"formula": "Ba4Nb2O9", "space_group": "P6_3/m", "property": "point defect", "of": {"defect": "Ti on Nb's site"}, "method": {"name": "r²SCAN supercell at one k-point, searched from several starting structures in PBEsol, relaxed in VASP, given its energies by single points in our DFT code, corrected for its size, and set against HSE06's band edges", "program": "VASP 6.6.1 for the supercells' structures, with our DFT code for their energies, our DFT code for the band edges and the permittivity, and pydefect 0.10.1 for the correction", "known_error": "Twenty-four acceptors' levels were 0.26 eV from measured ones on average, and mostly too deep, and localised holes were up to 0.8 eV too deep; formation energies were 0.5 eV off for Schottky and Frenkel pairs, nearly all in halides, and a like calculation of neutral oxygen vacancies was 0.8 eV off. All those tests but the oxygen vacancies' had VASP's energies for the supercells, and not our DFT code's. The cells weren't relaxed again in our DFT code, which would usually change the energies only slightly. A capture's relaxation and emission peak are more sensitive to that."}, "notes": ["Charges from +1 to −1 were calculated, in a supercell of 90 atoms whose images lie 10.5 Å apart. There, at one mean-value k-point, away from Γ, VASP relaxed eight defect structures with PBEsol, and then, with r²SCAN, the best at each charge that the defect held. A relaxation stops, often at its first step in the second functional, once it is predicted to gain under 4 meV more in the first or 8 meV in the second, and that gain is counted. One that runs out of steps may have up to 50 meV left. The size correction (after Kumagai and Oba) uses a static permittivity of 13 to 21 by axis.", "Where Ti has a partly filled d or f shell, its levels are less sure, since r²SCAN misplaces such a shell.", "The remaining notes are on the crystal's structure and ground state.", "In a wide-gap oxide of Ti, V, Nb, Ta, Mo or W, the gap in r²SCAN is typically 0 to 15% below the measured edge of absorption, by our tests."], "caution": "Some of these results are doubtful; see the notes after them.", "structure": {"cell": {"a": 6.089, "c": 16.547}, "sites": [["Ba", "2a", 0, 0, 0.25], ["Ba", "2b", 0, 0, 0], ["Ba", "4f", "1/3", "2/3", 0.1351], ["Nb", "4f", "1/3", "2/3", 0.6591], ["O", "6h", 0.4733, 0.0431, 0.25], ["O", "12i", 0.1101, 0.3553, 0.6088]], "relaxed_in": "r²SCAN", "starting_structure": "a calculated one from the Materials Project"}, "values": {"host_band_gap_eV": 5.16, "stable_charges": [1, 0, -1], "transition_levels": [{"charges": "+1/0", "above_valence_band_eV": null, "below_conduction_band_eV": null}, {"charges": "0/-1", "above_valence_band_eV": 1.42, "below_conduction_band_eV": 3.74, "kind": "hole localised at the defect"}], "formation_energy_with_fermi_level_at_valence_band_top_eV": {"+1": null, "0": 1.4, "-1": 2.82}, "formation_energy_with_fermi_level_in_mid_gap_eV": 0.24, "growth_for_these_energies": {"favours_the_defect": "most", "chemical_potentials_from_elements_at_0_K_eV": {"Ti": -9.26, "Nb": -9.3}, "in_equilibrium_with": ["O₂ gas at 1000 K and 1 bar", "solid Ba₂TiO₄ from the Materials Project"]}, "unpaired_electrons": {"+1": null, "0": 1, "-1": 0}, "capture_of_a_carrier": {"charge_before": 0, "captures": "electron", "zero_phonon_line_eV": 3.74, "relaxation_energy_eV": 1.32, "mean_phonon_energy_meV": 49, "huang_rhys_factor": 27.0, "classical_barrier_to_nonradiative_capture_eV": 1.1, "emission_peak_if_radiative_eV": 2.41, "emission_width_at_300_K_eV": 0.7}}, "ground_state": {"method": "r²SCAN", "program": "our DFT code", "energy_above_hull_meV_per_atom": 0, "magnetic_order": "none"}, "notes_on_the_results": {"notes": ["Aligned by the mean electrostatic potential, HSE06's valence-band top lies 0.73 eV below r²SCAN's, and its conduction-band bottom 0.36 eV above r²SCAN's, whose gap is 4.07 eV with the supercell's settings. Unless it is said below, a deep level stays put while those edges move, so its depth changes by that edge's shift.", "The formation energies and levels are from single points in our DFT code with r²SCAN, at the same k-point, on the structures that VASP relaxed: the perfect cell's and the defect's at charges of +1, 0 and −1, and also as the trapped hole distorts it. The elements' energies are our DFT code's too, as the chemical potentials are. The structures, the spins, the orbitals that decide which states count and the relaxation that follows a capture are VASP's. So are r²SCAN's own gap and band edges above, and the energy by which the perfect crystal traps a carrier, which therefore compares only roughly with the energies here.", "The level (+1/0) isn't settled, since if the localised hole comes out too deep, it comes out too near the valence band. At the level (0/−1) the hole is localised on a pair of O that were 2.86 Å apart. Its energy is taken from the orbital that it empties, in the distorted cell with that orbital filled, since r²SCAN would spread it out, and moves with the valence-band top from r²SCAN to HSE06.", "At a charge of −1, it has 6 O at 1.85 to 2.22 Å, where Nb had 6 O at 1.89 to 2.17 Å. At a charge of +1, it has 6 O at 1.78 to 2.36 Å, where Nb had 6 O at 1.89 to 2.17 Å, and lies 0.3 Å off the site, and 2 O atoms have moved 0.8 to 1.0 Å off their sites. At a charge of 0 the defect has the localised hole. It is shared by two O, which close from 2.86 to 2.40 Å and hold 54% and 28% of its orbital.", "At a charge of 0 the defect can capture an electron from the conduction-band bottom, which frees 3.74 eV. The atoms then move, by 5.7 amu^½ Å in mass-weighted distance, and give 1.32 eV to phonons, so the emission peaks at 2.41 eV. Of that relaxation, 0.29 eV is the correction for the cell's size, mostly for the ions' polarisation beyond it. The motion and its forces are only those within the cell. By the forces that set off that motion, the phonons' mean energy is 49 meV, and so the Huang–Rhys factor is 27. That makes the band 0.60 eV wide at half its height in the cold, and 0.70 eV at 300 K. The two states' parabolas cross 1.1 eV up, which is the classical barrier to capture without light. Any error in HSE06's gap passes into these energies. Stiff modes rule the phonons' mean energy, so the Huang–Rhys factor is a lower bound. The electron is taken from its band's edge, though by this method it first traps itself in this crystal, by 0.71 eV, which would lower the zero-phonon line by as much. In our tests in GaN, this method's emission peaks were 0.15 to 0.9 eV too low.", "By this method a hole also traps itself in the perfect crystal, by 0.92 eV, so no more than the rest of its depth binds it to the defect.", "O₂ is taken as no richer than at 1000 K and 1 bar, and all else is at 0 K. With the Fermi level near enough to the valence-band top, or less than 2.33 eV below the conduction-band bottom, its energy is below zero, so it would form until it had pushed the Fermi level back.", "The charge 0 is stable by only 0.01 eV, which is within this method's error, so it may not be stable at all. This Ti has no valence electron left to give once the defect's charge is −1, so at +1 the further holes are on the host's atoms, some of which may have formed a new bond. Only the nearest neighbours are listed, so longer bonds may be left out. In such a compound of Nb, HSE06's gap may be too wide as well as too narrow, and the levels' depths err with it. The edges' error also passes into the formation energies of charged states, and of those with a shallow or localised carrier.", "With two or more holes, this defect may have a lower structure than the search found, since two O atoms can then bond, and not every pair was tried. So the values that this is likeliest to change aren't given, and the others are for the structures that were found."]}, "run_times": {"this_property": ["Our DFT code, r²SCAN single point, 6 runs: from 15 s (30 atoms, 32 k-points) to 2.2 min (90 atoms, 1 k-point, spin-polarised) on 4 vCPUs, summing to 6.6 min.", "Our DFT code, HSE06 single point with band energies (30 atoms, 18 k-points, bands at 1 k-point): 1.8 min on 16 vCPUs (AMD EPYC).", "Our DFT code, r²SCAN single point with band energies, 2 runs (30 atoms, 50 k-points): 17 s (bands at 4 k-points) and 76 s (bands at 13 k-points) on 4 vCPUs.", "Our DFT code, r²SCAN DFPT Γ-point phonons, permittivity and Born charges with their ground state (30 atoms, 32 k-points, further k-points of its own for the field's response): 1.8 min on 16 vCPUs (AMD EPYC).", "pydefect, finite-size charge corrections, 16 runs: 2 to 5 s each on 4 vCPUs, summing to 47 s.", "Its runs, timed or not, include those on the perfect crystal, and any on an element, but not those behind its hull of competing phases."]}}